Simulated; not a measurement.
{"material": "amorphous SiO₂/largely crystalline HfO₂ with an oxide layer of 50% In and 50% Sr", "family": "dipole layers between amorphous silica and largely crystalline hafnia", "design": {"dopant": "Sr", "codopant": "In", "share": 50}, "added_cations_1e14_per_cm2": {"In": 3.63, "Sr": 3.63}, "method": "Learned potentials made this structure. NEP89 quenched the two films, and PET-MAD relaxed them, and then, with every mass set to 25 u, melted the middle of the stack at 5000 K, held it at 3200 K for 4.5 ps, cooled it to 1400 K in 9 ps and then to 100 K, and relaxed it. r²SCAN at 500 eV (PAW, Γ point, dipole correction) then relaxed it for up to 12 steps, towards 0.12 eV/Å. Atoms tagged 0 stayed where the potentials put them, and those tagged 2 moved as one body. The undoped stacks' and crystalline oxides' values were calculated beforehand in the DFT code, with the same PAW files. A threshold shift is the vacuum step of a blank, which is the same stack with a layer of HfO₂, less this stack's.", "check_against_measurements": "This method missed its check: for six elements, differences between mean shifts were 0.32 V off, where 0.25 was allowed and predicting no change gives 0.44. That supports a large change's direction, and not its size. The other quantities are unchecked. No measured shift was compared for In. Measured with Sr alone, in other stacks: the most negative of five caps of unknown dose (Kirsch et al., Applied Physics Letters, 2008), whose shifts were 0.25 to 0.6 V in size (Sivasubramani et al., VLSI Symposium 2007).", "limits": "There is no silicon channel, gate metal or fixed charge, and the layer was put at the interface by hand. The potentials have no explicit long-range electrostatics. PET-MAD's energies favour large dipoles more than r²SCAN's do, so it probably exaggerates differences between layers. The slab's free faces can set its gap. The melt's height is fixed by an assumed volume for each oxide, which the added thickness mostly repeats.", "note": "This is one small glass. Its step scatters from glass to glass by 0.6 to 1.2 V, depending on the layer, so only the mean of many is a prediction. A state's shares are as the DFT code divides it among the atoms, and another division would give other shares.", "zero_of_the_shifts": "The blank only adds HfO₂ to HfO₂, which should shift nothing, yet its vacuum step lies 0.26 ± 0.05 V from that of the stack with no layer, for an unknown cause. So the zero of these shifts is unsure by about that much, and those from the blank were mostly more negative than the measured ones.", "threshold_shift_of_all_cells_V": {"mean": -0.814, "standard_error": 0.07, "cells": 127, "mean_from_the_stack_with_no_layer": -0.549}, "r2SCAN": {"vacuum_step_hafnia_less_silica_eV": -0.42, "slab_gap_eV": 2.57, "highest_filled_state_shares": {"Si": 0.0, "O": 0.95, "Hf": 0.05, "Sr": 0.0, "In": 0.0}, "lowest_empty_state_shares": {"Si": 0.06, "O": 0.58, "Hf": 0.01, "Sr": 0.03, "In": 0.32}, "threshold_shift_V": -0.984, "largest_force_left_eV_per_angstrom": 0.117, "dopants": {"In": {"effective_coordination_number": 4.39, "oxygen_bond_angstrom": 2.111, "share_of_its_oxygens_on_Si": 0.73, "share_of_its_oxygens_on_Hf": 0.27}, "Sr": {"effective_coordination_number": 4.8, "oxygen_bond_angstrom": 2.541, "share_of_its_oxygens_on_Si": 0.48, "share_of_its_oxygens_on_Hf": 0.57}}, "Si_O_Si_bridges": 41, "oxygens_on_one_Si": 14, "O_O_bonds": 0}, "structure_from_the_learned_potentials": {"cell_angstrom": [10.5, 10.5, 29.0], "elements": "Si O Si O O Si Si O Si O O O O Si O Si O O O O Si O Si O O Si Si Si O O O O Si O O Si O O O Si O O O Si O Si O O O O O O O Si Si O O O O O O O Si Si Si O Si O O Si O O O Hf O O O Hf Hf O Hf O O O O O O O O O O Hf O O O Hf O O O Hf O O O O O Hf O O O Hf O Hf O Hf Hf O Hf O O O O O Hf Hf O Hf Hf O O O Hf O Hf Hf O O Hf O O O Hf O Hf Hf O O O Sr O Sr O In In O O Sr O O In Sr In O", "tags": "000011000110111111111010000111101010110101001101010011001110000000001100122111212212122122211111112122112221221221221211122211112212211221222111111111111111111111", "positions_angstrom": [[4.75, 7.036, 8.64], [2.42, 5.132, 5.894], [0.911, 1.338, 6.159], [9.968, 1.146, 5.39], [7.921, 0.644, 12.2], [7.179, 5.521, 9.28], [4.015, 5.354, 6.272], [6.361, 6.863, 8.85], [9.177, 10.267, 5.823], [10.063, 8.039, 9.649], [4.913, 0.312, 12.173], [8.077, 5.046, 7.992], [0.505, 2.182, 12.375], [4.311, 1.349, 11.07], [5.94, 4.594, 9.882], [9.493, 8.283, 11.147], [3.187, 4.45, 10.151], [7.916, 8.505, 11.124], [4.556, 0.953, 9.523], [2.024, 8.84, 9.498], [1.766, 4.665, 9.402], [4.184, 5.686, 7.88], [4.151, 7.154, 11.788], [8.884, 2.545, 8.104], [4.571, 6.675, 5.483], [6.017, 2.934, 6.246], [1.333, 4.062, 6.487], [6.875, 10.021, 15.669], [2.638, 7.532, 12.266], [4.518, 5.537, 12.037], [5.044, 8.197, 12.709], [9.097, 10.41, 7.463], [10.188, 3.28, 11.48], [2.568, 8.235, 5.503], [2.67, 1.286, 11.206], [8.727, 3.839, 7.131], [10.35, 9.354, 12.046], [7.037, 1.161, 9.743], [7.56, 3.459, 6.042], [8.718, 5.737, 12.006], [10.188, 4.301, 6.494], [5.68, 0.33, 14.898], [1.618, 2.688, 5.653], [0.97, 7.788, 8.855], [1.415, 6.225, 9.138], [8.291, 1.224, 10.764], [4.386, 8.223, 7.579], [8.77, 2.762, 10.951], [6.209, 0.022, 7.498], [9.591, 0.668, 9.889], [0.701, 8.116, 7.321], [10.209, 9.089, 5.302], [0.671, 3.936, 10.368], [2.019, 1.652, 12.713], [6.171, 10.5, 5.868], [0.667, 1.459, 7.758], [8.272, 5.594, 10.451], [4.835, 2.88, 11.458], [4.256, 7.318, 10.165], [5.818, 1.536, 5.407], [7.659, 10.104, 5.293], [1.819, 3.884, 8.009], [4.148, 8.184, 5.957], [5.887, 1.155, 8.608], [1.2, 8.951, 6.017], [4.926, 4.071, 5.854], [9.696, 1.158, 8.349], [5.078, 9.391, 5.367], [9.733, 4.492, 12.445], [4.649, 4.396, 10.826], [1.77, 10.483, 6.028], [5.759, 2.565, 7.817], [3.931, 8.858, 18.558], [4.334, 2.545, 23.283], [0.334, 9.548, 21.695], [6.885, 4.099, 20.119], [6.875, 0.793, 19.812], [5.349, 9.679, 19.57], [7.0, 7.795, 22.18], [6.442, 5.029, 15.389], [4.336, 6.043, 23.282], [3.191, 0.795, 23.705], [9.545, 7.525, 19.399], [5.633, 7.793, 23.652], [1.66, 4.319, 20.017], [0.336, 6.047, 21.694], [5.584, 9.547, 21.696], [1.3, 7.689, 15.6], [0.381, 4.294, 23.649], [8.11, 2.545, 21.891], [8.112, 6.045, 21.889], [0.485, 2.686, 19.571], [4.339, 4.098, 18.717], [8.848, 7.65, 16.437], [4.398, 1.009, 19.288], [2.585, 4.389, 17.317], [6.741, 2.834, 17.869], [9.04, 9.855, 18.605], [8.44, 4.295, 23.702], [0.408, 5.964, 19.602], [5.581, 2.546, 21.696], [3.192, 7.796, 23.704], [9.625, 4.273, 20.088], [1.471, 7.752, 20.123], [0.331, 2.544, 21.692], [9.586, 2.544, 23.279], [3.19, 4.296, 23.707], [4.124, 3.667, 16.221], [5.632, 4.294, 23.652], [9.588, 9.544, 23.283], [6.608, 9.549, 17.287], [9.585, 6.044, 23.28], [0.384, 0.796, 23.652], [8.245, 4.201, 18.669], [1.749, 4.295, 22.179], [2.862, 9.546, 21.892], [2.781, 7.953, 17.117], [5.584, 6.044, 21.695], [7.143, 5.922, 18.015], [6.724, 8.207, 19.84], [9.723, 6.01, 14.574], [8.442, 0.797, 23.707], [4.336, 9.545, 23.281], [6.999, 0.795, 22.181], [1.619, 2.752, 17.881], [0.341, 9.333, 19.514], [5.478, 5.005, 17.113], [9.786, 5.273, 17.857], [2.859, 2.546, 21.894], [2.863, 6.044, 21.893], [5.453, 2.708, 19.554], [5.632, 0.797, 23.654], [1.748, 0.794, 22.177], [0.116, 6.233, 16.285], [1.456, 4.806, 15.725], [8.111, 9.545, 21.899], [1.751, 7.795, 22.178], [3.443, 9.347, 15.83], [8.442, 7.792, 23.706], [0.383, 7.796, 23.651], [6.998, 4.295, 22.178], [9.298, 2.311, 18.417], [7.96, 7.861, 18.286], [7.955, 0.903, 18.036], [1.162, 0.758, 19.931], [4.06, 6.325, 16.922], [2.052, 0.059, 13.292], [1.355, 5.56, 13.402], [9.855, 6.914, 12.001], [5.21, 3.065, 14.208], [2.878, 2.654, 13.56], [7.725, 6.547, 14.852], [4.023, 9.785, 13.971], [1.304, 9.3, 17.805], [8.155, 0.502, 15.984], [10.126, 9.302, 14.808], [7.429, 5.995, 12.888], [7.315, 8.849, 14.542], [1.796, 9.371, 11.426], [2.832, 0.69, 17.552], [6.761, 9.472, 12.466], [1.659, 6.244, 17.941]]}, "structure_after_r2SCAN": {"cell_angstrom": [10.5, 10.5, 29.0], "elements": "Si O Si O O Si Si O Si O O O O Si O Si O O O O Si O Si O O Si Si Si O O O O Si O O Si O O O Si O O O Si O Si O O O O O O O Si Si O O O O O O O Si Si Si O Si O O Si O O O Hf O O O Hf Hf O Hf O O O O O O O O O O Hf O O O Hf O O O Hf O O O O O Hf O O O Hf O Hf O Hf Hf O Hf O O O O O Hf Hf O Hf Hf O O O Hf O Hf Hf O O Hf O O O Hf O Hf Hf O O O Sr O Sr O In In O O Sr O O In Sr In O", "tags": "000011000110111111111010000111101010110101001101010011001110000000001100122111212212122122211111112122112221221221221211122211112212211221222111111111111111111111", "positions_angstrom": [[4.75, 7.036, 8.64], [2.42, 5.132, 5.894], [0.911, 1.338, 6.159], [9.968, 1.146, 5.39], [7.907, 0.609, 12.183], [7.162, 5.514, 9.274], [4.015, 5.354, 6.272], [6.361, 6.863, 8.85], [9.177, 10.267, 5.823], [10.047, 8.043, 9.6], [4.859, 0.315, 12.064], [8.077, 5.046, 7.992], [0.474, 2.265, 12.361], [4.258, 1.397, 11.011], [5.903, 4.6, 9.856], [9.432, 8.31, 11.073], [3.153, 4.448, 10.149], [7.861, 8.54, 10.975], [4.528, 0.981, 9.474], [2.005, 8.857, 9.491], [1.74, 4.675, 9.4], [4.184, 5.686, 7.88], [4.097, 7.156, 11.759], [8.884, 2.545, 8.104], [4.571, 6.675, 5.483], [6.017, 2.934, 6.246], [1.333, 4.062, 6.487], [6.677, 10.322, 15.545], [2.559, 7.487, 12.17], [4.487, 5.547, 12.017], [4.942, 8.24, 12.648], [9.097, 10.41, 7.463], [10.119, 3.342, 11.476], [2.568, 8.235, 5.503], [2.626, 1.384, 11.131], [8.727, 3.839, 7.131], [10.258, 9.382, 11.988], [7.026, 1.135, 9.744], [7.56, 3.459, 6.042], [8.634, 5.805, 12.021], [10.188, 4.301, 6.494], [5.479, 0.695, 14.877], [1.618, 2.688, 5.653], [0.97, 7.788, 8.855], [1.42, 6.233, 9.114], [8.286, 1.21, 10.761], [4.386, 8.223, 7.579], [8.734, 2.756, 10.936], [6.209, 0.022, 7.498], [9.59, 0.672, 9.885], [0.701, 8.116, 7.321], [10.209, 9.089, 5.302], [0.61, 4.021, 10.378], [1.975, 1.673, 12.642], [6.171, 10.5, 5.868], [0.667, 1.459, 7.758], [8.227, 5.565, 10.461], [4.815, 2.9, 11.434], [4.229, 7.313, 10.14], [5.818, 1.536, 5.407], [7.659, 10.104, 5.293], [1.819, 3.884, 8.009], [4.148, 8.184, 5.957], [5.887, 1.155, 8.608], [1.2, 8.951, 6.017], [4.926, 4.071, 5.854], [9.696, 1.158, 8.349], [5.078, 9.391, 5.367], [9.598, 4.517, 12.453], [4.621, 4.411, 10.81], [1.77, 10.483, 6.028], [5.759, 2.565, 7.817], [3.735, 9.169, 18.4], [4.175, 2.884, 23.036], [0.175, 9.888, 21.448], [6.718, 4.434, 19.868], [6.723, 1.132, 19.608], [5.2, 9.992, 19.334], [6.841, 8.134, 21.934], [6.274, 5.256, 15.264], [4.177, 6.383, 23.035], [3.032, 1.135, 23.458], [9.386, 7.879, 19.204], [5.474, 8.133, 23.406], [1.5, 4.651, 19.72], [0.177, 6.386, 21.448], [5.425, 9.887, 21.45], [1.145, 7.956, 15.372], [0.222, 4.634, 23.403], [7.951, 2.884, 21.645], [7.953, 6.385, 21.643], [0.322, 2.999, 19.336], [4.175, 4.433, 18.575], [8.718, 7.984, 16.221], [4.263, 1.32, 19.012], [2.417, 4.679, 17.223], [6.577, 3.128, 17.65], [8.888, 10.202, 18.397], [8.281, 4.635, 23.456], [0.226, 6.308, 19.385], [5.422, 2.886, 21.449], [3.033, 8.136, 23.457], [9.457, 4.6, 19.869], [1.315, 8.096, 19.858], [0.172, 2.884, 21.445], [9.426, 2.884, 23.032], [3.03, 4.635, 23.461], [3.952, 3.966, 16.117], [5.472, 4.634, 23.405], [9.429, 9.884, 23.036], [6.422, 9.877, 17.168], [9.426, 6.384, 23.033], [0.225, 1.136, 23.405], [8.087, 4.517, 18.454], [1.59, 4.635, 21.932], [2.703, 9.886, 21.646], [2.598, 8.249, 16.973], [5.425, 6.384, 21.448], [6.993, 6.274, 17.795], [6.575, 8.514, 19.628], [9.507, 6.12, 14.445], [8.283, 1.137, 23.46], [4.177, 9.885, 23.035], [6.84, 1.135, 21.934], [1.446, 3.013, 17.646], [0.19, 9.683, 19.276], [5.295, 5.338, 16.98], [9.6, 5.635, 17.664], [2.7, 2.886, 21.647], [2.704, 6.384, 21.646], [5.299, 3.007, 19.34], [5.473, 1.136, 23.407], [1.589, 1.134, 21.931], [-0.027, 6.504, 16.08], [1.32, 5.066, 15.586], [7.952, 9.885, 21.652], [1.592, 8.135, 21.932], [3.341, 9.581, 15.687], [8.283, 8.132, 23.46], [0.224, 8.136, 23.404], [6.839, 4.635, 21.932], [9.139, 2.64, 18.196], [7.816, 8.195, 18.09], [7.79, 1.243, 17.843], [1.011, 1.089, 19.701], [3.902, 6.657, 16.744], [1.955, 0.074, 13.164], [1.202, 5.729, 13.298], [9.802, 6.939, 11.916], [5.138, 3.237, 14.22], [2.881, 2.542, 13.583], [7.552, 6.787, 14.783], [3.995, 9.984, 13.875], [1.104, 9.666, 17.521], [7.999, 0.755, 15.806], [10.052, 9.678, 14.764], [7.32, 6.219, 12.802], [6.974, 9.086, 14.46], [1.718, 9.334, 11.421], [2.719, 1.007, 17.277], [6.672, 9.456, 12.316], [1.486, 6.565, 17.734]]}, "run_times": ["melt and quench of 2 cells with the learned potential PET-MAD, 64 runs (162 atoms): 3,182 to 5,678 s each on 4 vCPUs (AMD EPYC, Intel Xeon).", "r²SCAN relaxation, 128 runs (162 atoms): 132 to 921 s each on 16 vCPUs (AMD EPYC, Intel Xeon).", "HSE06 single point, 4 runs (162 atoms): 503 to 770 s each on 16 vCPUs (AMD EPYC)."]}